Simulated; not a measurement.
{"formula": "CoTi2O2(PO4)2", "space_group": "P2_1/c", "property": "electronic permittivity and Born charges", "method": {"name": "HSE06 perturbation theory, with the ions held, on the structure from r²SCAN+U (U = 2.3 eV on Co and 1.4 eV on Ti), in its magnetic order", "program": "dft", "known_error": "In our tests of HSE06 on 15 magnetic insulators, beside four in which it gave no value or didn't finish, the electronic permittivity was typically 6% from the measured one, and no crystal's mean error was much over 10%, except in two compounds of Eu, whose values were 20 and 51% too high."}, "notes": ["The indices and the reflectance, at normal incidence, hold well below the gap and above the vibrations, and the polarisability is by Clausius and Mossotti's relation. A single permittivity is a mean over directions, and the single index and the reflectance follow from the mean electronic permittivity. The principal indices are listed lowest first, and the birefringence is their spread.", "Tensors have x along a and y in the plane of a and b, and a Born tensor is that of the atom at its site's listed position, with a row for each direction of the field. An element's sites are numbered in the structure's order.", "The structure's stability wasn't tested in HSE06.", "The remaining notes are on the crystal's structure and ground state.", "In our tests on oxides, the gap in r²SCAN with a U missed measured ones by 0.5 eV on average, and was about as often too wide as too narrow.", "r²SCAN+U can choose the wrong magnetic order, or give one to a crystal that really has none."], "caution": "Some of these results are doubtful; see the notes after them.", "structure": {"cell": {"a": 7.364, "b": 7.393, "c": 7.298, "beta": 119.11}, "sites": [["Co", "2a", 0, 0, 0], ["Ti", "4e", 0.267, 0.2231, 0.791], ["P", "4e", 0.2463, 0.6239, 0.9963], ["O", "4e", 0.0574, 0.7495, 0.4081], ["O", "4e", 0.2235, 0.0027, 0.3182], ["O", "4e", 0.2327, 0.1629, 1.0039], ["O", "4e", 0.2576, 0.5111, 0.1775], ["O", "4e", 0.4411, 0.7401, 0.0746]], "relaxed_in": "r²SCAN+U (U = 2.3 eV on Co and 1.4 eV on Ti)", "starting_structure": "a calculated one from the Materials Project"}, "values": {"electronic_permittivity": 3.66, "refractive_index": 1.91, "principal_refractive_indices": [1.858, 1.859, 2.019], "birefringence": 0.161, "reflectance_below_the_gap": 0.098, "electronic_polarisability_Å3_per_formula_unit": 19.5, "electronic_permittivity_tensor": [[3.77, 0, -0.31], [0, 3.46, 0], [-0.31, 0, 3.76]], "born_charges_e": [{"site": "Co", "mean": 2.32, "tensor": [[2.21, 0.16, -0.07], [0.1, 2.52, 0.28], [-0.25, -0.17, 2.22]]}, {"site": "Ti", "mean": 5.25, "tensor": [[5.59, 0.1, -0.95], [0.6, 4.45, 0.56], [-0.79, 0.27, 5.71]]}, {"site": "P", "mean": 4.57, "tensor": [[4.78, 0.46, 0.33], [0.27, 4.62, -0.33], [0.19, 0.12, 4.3]]}, {"site": "O1", "mean": -2.1, "tensor": [[-2.57, -0.72, -0.76], [-0.8, -2.11, -0.26], [-0.67, -0.17, -1.63]]}, {"site": "O2", "mean": -2.04, "tensor": [[-1.29, -0.37, 0.14], [-0.41, -2.48, 0.63], [0.22, 0.9, -2.35]]}, {"site": "O3", "mean": -2.41, "tensor": [[-2.58, -0.4, 1.9], [-0.42, -1.26, 0.11], [1.72, 0.11, -3.4]]}, {"site": "O4", "mean": -2.16, "tensor": [[-1.41, -0.84, 0.59], [-0.6, -2.85, 1.36], [0.49, 1.35, -2.23]]}, {"site": "O5", "mean": -2.26, "tensor": [[-3.63, -1.06, -1.21], [-1.22, -1.64, -0.51], [-1.04, -0.4, -1.51]]}]}, "ground_state": {"method": "r²SCAN+U", "program": "dft", "energy_above_hull_meV_per_atom": 0, "magnetic_order": "ferromagnetic", "kind_of_order_is_decided_in_this_method": false}, "notes_on_the_results": {"notes": ["The field's k-mesh was a little too coarse. So HSE06's response is corrected by half of the change that PBEsol+U shows from that mesh to a converged one, since HSE06's electronic permittivity changed by about that share in our tests. Uncorrected, the mean electronic permittivity is 3.62.", "The remaining notes are on the crystal's structure and ground state.", "The magnetic order is undecided, since the lowest states are too close to rank with confidence."]}, "run_times": {"this_property": ["HSE06 single point (30 atoms, 8 k-points, spin-polarised): 6.0 min on 16 vCPUs (AMD EPYC).", "HSE06 DFPT permittivity and Born charges with their ground state (30 atoms, 8 k-points, spin-polarised): 30 min on 16 vCPUs (AMD EPYC).", "PBEsol+U single point, 2 runs (30 atoms, 36 k-points, spin-polarised): 36 to 38 s each on 4 vCPUs (AMD EPYC).", "PBEsol+U single point (30 atoms, 5×5×5 k-mesh, spin-polarised): 24 s on 16 vCPUs (AMD EPYC).", "PBEsol+U search for the lowest filling of the orbitals (30 atoms, 8 k-points, spin-polarised, light settings): 5.4 min on 4 vCPUs (AMD EPYC).", "PBEsol+U single point with band energies, 2 runs (30 atoms, 5×5×5 k-mesh, spin-polarised): 29 s (bands at 21 k-points) and 46 s (bands at 75 k-points) on 16 vCPUs (AMD EPYC).", "PBEsol+U DFPT permittivity and Born charges with their ground state, 2 runs (30 atoms, spin-polarised): 2.1 min (8 k-points) and 5.2 min (48 k-points, 4×4×4 k-mesh for the field's response in a reduced basis) on 16 vCPUs (AMD EPYC).", "Together these used 12 vCPU-hours."]}}